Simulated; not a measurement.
{"material": "amorphous Zr₆₆Sc₂₂Al₆Nb₆ oxide", "nominal_atomic_percent": {"Al": 2.08, "Nb": 2.08, "O": 65.4, "Sc": 7.61, "Zr": 22.84}, "how_its_cells_were_made": "The learned potential PET-MAD-S 1.6 cooled 6 melts of about 101 atoms (starting temperature 3400 to 3700 K) at 77 to 230 K/ps, with its pressure corrected to DFT's, to 45% of their starting temperature, and then to 300 K in a few ps. VASP, in r²SCAN+rVV10 without spin, then relaxed each glass's atoms and volume at 0 K. Springs kept the hot anions from pairing. So fast a quench leaves more disorder than a real glass has, and the composition may really crystallise or unmix.", "cell": "Number 6 of 6. One cell's values scatter about the glass's.", "atoms_in_the_cell": {"Al": 2, "Nb": 3, "O": 67, "Sc": 7, "Zr": 23}, "structure": {"method": "A learned potential's quench, last relaxed in r²SCAN+rVV10 by our DFT code.", "cubic_cell_side_angstrom": 10.809, "positions_angstrom": {"Al": [[4.03, 6.68, 6.04], [4.97, 0.34, 0.18]], "Nb": [[4.55, 0.76, 3.32], [6.8, 8.49, 5.89], [6.71, 4.73, 3.48]], "O": [[10.28, 6.43, 3.05], [5.84, 4.25, 5.13], [6.03, 10.59, 9.69], [8.24, 10.65, 2.49], [8.84, 2.56, 9.04], [10.47, 4.83, 5.83], [5.21, 2.07, 10.56], [10.13, 0.03, 10.35], [7.52, 6.03, 2.12], [9.99, 10.54, 6.21], [2.15, 7.77, 3.32], [5.16, 5.94, 7.29], [2.6, 5.82, 7.04], [8.41, 9.01, 9.42], [3.51, 10.18, 0.23], [5.51, 7.43, 5.11], [7.16, 10.25, 5.29], [9.42, 8.52, 1.41], [0.16, 5.89, 8.44], [0.28, 4.11, 1.09], [7.89, 5.65, 5.03], [5.57, 9.09, 7.32], [0.34, 3.51, 9.44], [8.51, 1.55, 4.29], [5.19, 5.38, 2.53], [8.56, 3.93, 3.25], [7.94, 1.15, 0.22], [3.9, 3.49, 7.97], [9.96, 6.27, 10.79], [0.21, 9.46, 3.65], [10.52, 8.44, 8.25], [3.33, 5.74, 4.67], [7.64, 7.44, 7.27], [7.85, 0.43, 7.87], [3.14, 8.25, 6.35], [2.39, 6.68, 9.48], [2.43, 9.13, 8.78], [3.59, 10.12, 3.94], [0.63, 1.7, 4.37], [4.24, 7.44, 1.53], [1.24, 3.06, 7.1], [8.53, 5.17, 7.98], [0.55, 0.73, 8.35], [2.76, 4.2, 10.1], [6.28, 3.11, 2.48], [9.57, 2.4, 6.38], [6.75, 3.06, 7.27], [5.63, 0.32, 1.86], [1.25, 9.08, 0.5], [0.63, 7.6, 5.76], [5.07, 0.94, 7.15], [2.91, 4.25, 1.89], [1.45, 1.74, 0.12], [5.24, 4.99, 10.64], [7.32, 6.69, 9.91], [0.98, 4.16, 3.76], [4.78, 7.49, 9.76], [10.09, 1.94, 2.02], [8.57, 8.25, 4.86], [2.25, 10.68, 6.19], [1.73, 6.63, 1.12], [8.49, 3.55, 0.69], [3.08, 0.82, 8.88], [3.38, 1.84, 2.42], [6.59, 8.66, 0.61], [5.61, 1.55, 4.67], [3.11, 2.9, 5.26]], "Sc": [[7.52, 1.31, 6.03], [6.39, 8.56, 9.18], [4.06, 5.42, 9.0], [9.98, 3.1, 4.47], [1.46, 2.82, 2.32], [4.64, 3.55, 1.1], [9.11, 10.19, 4.23]], "Zr": [[0.66, 1.15, 6.24], [9.32, 5.11, 1.55], [1.03, 5.35, 10.36], [9.82, 6.64, 4.94], [1.93, 9.08, 4.74], [3.17, 6.06, 2.65], [1.54, 10.71, 10.12], [9.1, 6.96, 9.01], [9.64, 10.31, 8.3], [1.5, 7.49, 7.72], [3.78, 10.21, 7.49], [3.1, 8.13, 0.01], [6.93, 5.2, 6.76], [4.78, 2.72, 6.29], [6.92, 1.7, 9.21], [8.21, 9.83, 0.63], [6.05, 6.68, 0.75], [10.02, 3.83, 7.77], [2.28, 2.66, 8.92], [10.04, 2.22, 10.76], [0.39, 8.1, 2.04], [8.04, 1.9, 2.24], [1.9, 4.44, 5.54]]}}, "density": {"method": "The volume that VASP's r²SCAN+rVV10 gave after the learned potential's quench.", "known_error": "It was 4% from the measured density (root mean square) in 45 oxide glasses and dense films.", "g_per_cm3": 5.02}, "thermal_conductivity": {"method": "Calculated by the harmonic theory of Allen and Feldman, in r²SCAN+rVV10 without spin, by our plane-wave PAW DFT code. That relaxed the cell's atoms again at its volume, to 0.003 eV/Å, and found its force constants by perturbation theory, at 500 eV and Γ. They were interpolated to 4×4×4 wavevectors, with the long-ranged forces of the Born charges. A mode's diffusivity sums its couplings to the others by the heat flux, and we gave that sum's delta function a Gaussian's standard deviation of 1.1 meV, which is four spacings of the lower half of the modes. The modes have Bose–Einstein statistics, and the structure is frozen at every temperature. Anharmonicity, the long free paths of sound waves, any electrons' heat and a film's interfaces are left out.", "known_error": "It usually reads low, and it failed its check on films. For about 55 bulk oxide glasses at room temperature, it gave a median 0.8 of the measured value, and 0.65 to 1.1 for eight in ten. About a quarter of those were measured as diffusivities, which we multiplied by our own heat capacities. For 19 oxide and nitride films the median was 0.8 too, but that range was 0.5 to 1.6, and it predicted the changes between one laboratory's films no better than assuming none. In–Zn and In–Ga–Zn oxides read 0.45 to 0.75, and no oxide of Hf or Zr could be checked. Other temperatures are nearly unchecked, and the cold values can be much lower still, as Si₃N₄'s was at 100 K.", "at_300_k_w_per_m_k": 1.08, "along_x_y_and_z_at_300_k_w_per_m_k": [1.14, 1.1, 1.01], "by_temperature_w_per_m_k": {"100 K": 0.512, "150 K": 0.738, "200 K": 0.897, "250 K": 1.01, "300 K": 1.08, "400 K": 1.18, "500 K": 1.23, "600 K": 1.26}}, "dielectric_response": {"method": "Perturbation theory in r²SCAN+rVV10 by our DFT code, on a shifted 2×2×2 mesh, with the ions' part from the harmonic modes at Γ. One soft mode can dominate that part in a cell.", "known_error": "These weren't themselves checked against measurements. In 356 oxide cells both constants were a median 2% above those of a method in VASP, whose static constant erred by about 25% against measured oxides. That one was 1.6 to 1.8 times too high for five of nine films with much La or Zr, and only 0.4 to 0.6 of the four highest measured constants, those of Nb₂O₅, SrTa₂O₆, LaLuO₃ and a bismuth borate.", "electronic_dielectric_constant": 4.55, "static_dielectric_constant": 21.6, "mean_born_charges_e": {"Al": 3.12, "Nb": 5.4, "O": -2.52, "Sc": 3.96, "Zr": 5.15}}, "notes_on_the_results": {"remarks": ["1 of the 6 melts showed Bragg peaks at first, and ended amorphous only when cooled again, faster."]}, "run_times": ["r²SCAN+rVV10 relaxation, perturbation theory with a field and Allen–Feldman sums in our DFT code (102 atoms): 568 s on 16 vCPUs (AMD EPYC)."]}